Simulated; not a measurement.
{"formula": "Sc4CoZn", "space_group": "C2/c", "property": "Bader charges", "method": {"name": "r²SCAN, with Bader's analysis of the density", "program": "our DFT code", "known_error": "In our tests on over 100 crystals, our DFT code's and VASP's mean charges of an element differed by 0.01 e in the median, and by about 0.3 e at most, in perchlorates, where our DFT code's match a calculation with all the electrons."}, "notes": ["Sites are numbered by element in the order of the structure's list, and are given only where an element's atoms differ by 0.05 e or more.", "A Bader charge is not an oxidation state: in a salt it's usually smaller, and in an alloy it also counts how the atoms share the space.", "Our own script averages the atoms' charges, and gives any maximum of the density on a bond between two like atoms of a non-metal or metalloid to those atoms.", "Electrons between the atoms, as in an electride, count as an atom's unless the density has a maximum there.", "The remaining notes are on the crystal's structure and ground state.", "r²SCAN puts the magnetic metals Cr, Fe and Co too low in energy beside many of their compounds, so one that has been made can seem unstable, most of all where that element is among its competing phases."], "caution": "The crystal's structure or ground state is in some doubt; see the notes after the results.", "structure": {"cell": {"a": 7.935, "b": 11.408, "c": 5.563, "beta": 105.07}, "sites": [["Sc", "8f", 0.1061, 0.1668, 0.0406], ["Sc", "8f", 0.2089, 0.4191, 0.4012], ["Co", "4e", 0, 0.0022, 0.25], ["Zn", "4e", 0, 0.6302, 0.25]], "relaxed_in": "r²SCAN", "starting_structure": "a guess, made by putting other elements into a known structure and scaling its cell"}, "values": {"mean_charges_e": {"Sc": 1.2, "Co": -2.47, "Zn": -2.33}, "charges_of_unlike_sites_e": {"Sc1": 1.1, "Sc2": 1.31}, "mean_basin_volumes_Å3": {"Sc": 14.9, "Co": 26.1, "Zn": 35.8}}, "ground_state": {"method": "r²SCAN", "program": "our DFT code", "energy_above_hull_meV_per_atom": 59, "magnetic_order": "antiferromagnetic"}, "notes_on_the_results": {"notes": ["The remaining notes are on the crystal's structure and ground state.", "Another structure of this formula, one from Alexandria in space group F-43m, lies 30 meV per atom below the crystal.", "DFT often gives a metal weak moments that the real one lacks, so this one's may not be real."]}, "run_times": {"this_property": ["Our DFT code, r²SCAN single point with Bader charges (24 atoms, 300 k-points, spin-polarised): 9.4 min on 16 vCPUs (Intel Xeon)."]}}